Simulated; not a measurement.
{"formula": "AgSnSeF", "space_group": "P4/nmm", "property": "dielectric response", "method": {"name": "r²SCAN perturbation theory, at 0 K", "program": "dft", "known_error": "In our tests against measurements, in r²SCAN, electronic permittivities over 5, in transition metals' compounds, were typically 16% too high (12 crystals)."}, "notes": ["In our tests on crystals that have gaps under 1.5 eV and no Pb or Bi, the electronic permittivity was up to 40% off.", "The indices and the reflectance, at normal incidence, hold well below the gap and above the vibrations, and the polarisability is by Clausius and Mossotti's relation. A single permittivity is a mean over directions, and the single index and the reflectance follow from the mean electronic permittivity. The principal indices are listed lowest first, and the birefringence is their spread.", "Tensors have x along a and y in the plane of a and b, and a Born tensor is that of the atom at its site's listed position, with a row for each direction of the field.", "The listed frequencies are harmonic, at Γ and transverse, with each degenerate set given once, and a negative one is imaginary. Stability away from Γ wasn't calculated.", "The values leave out spin–orbit coupling.", "The remaining notes are on the crystal's structure and ground state.", "r²SCAN puts Cu's and Ag's filled d levels too high, so such a compound's gap is typically 0.6 to 1.1 eV too narrow, and can close."], "values": {"static_permittivity": null, "electronic_permittivity": 10.4, "ionic_permittivity": null, "refractive_index": 3.22, "principal_refractive_indices": [2.743, 3.438, 3.438], "birefringence": 0.696, "reflectance_below_the_gap": 0.277, "electronic_polarisability_Å3_per_formula_unit": 14.1, "static_permittivity_tensor": null, "electronic_permittivity_tensor": [[11.8, 0, 0], [0, 11.8, 0], [0, 0, 7.52]], "born_charges_e": [{"site": "Ag", "mean": 1.17, "tensor": [[1.24, 0, 0], [0, 1.24, 0], [0, 0, 1.03]]}, {"site": "Sn", "mean": 4.91, "tensor": [[5.11, 0, 0], [0, 5.11, 0], [0, 0, 4.52]]}, {"site": "Se", "mean": -3.24, "tensor": [[-3.87, 0, 0], [0, -3.87, 0], [0, 0, -1.97]]}, {"site": "F", "mean": -2.84, "tensor": [[-2.47, 0, 0], [0, -2.47, 0], [0, 0, -3.58]]}], "infrared_active_frequencies_cm-1": [-97, 42, 60, 110, 110, 242], "permittivity_that_each_adds": null, "other_optical_frequencies_cm-1": [-82, 68, 80, 128, 134, 161, 186, 194], "highest_polar_longitudinal_frequency_cm-1": 339}, "structure": {"origin_choice": 2, "cell": {"a": 4.059, "c": 9.476}, "sites": [["Ag", "2a", 0.75, 0.25, 0], ["Sn", "2c", 0.25, 0.25, 0.3452], ["Se", "2c", 0.25, 0.25, 0.7984], ["F", "2b", 0.75, 0.25, 0.5]], "relaxed_in": "r²SCAN", "starting_structure": "a calculated one from the Open Quantum Materials Database"}, "ground_state": {"method": "r²SCAN", "program": "dft", "energy_above_hull_meV_per_atom": 88, "magnetic_order": "none"}, "notes_on_the_results": {"notes": ["The static permittivity is too unsure to count as a result. A vibration at Γ is imaginary, at 97i cm⁻¹, so in r²SCAN the crystal would distort, unless zero-point motion or heat holds it. The ions' response holds only at a minimum. Moving the atoms along the vibration at 97i cm⁻¹ would lower the space group to Aem2 or Pmn2_1, or further, depending on how its components are combined. From the electrons and the real vibrations alone, the static permittivity would be 18.4 in the plane of a and b and 70.1 along c, with a mean of 35.7. That leaves out a polar vibration that came out imaginary or at zero, so a real crystal's value may be far higher for a field along that vibration's dipole.", "The lowest optical vibration's kinetic energy is 40% Sn, 31% F and 28% Se, and the highest one's 71% F and 21% Se.", "The structure's symmetry forbids piezoelectricity."]}, "run_times": {"this_property": ["r²SCAN DFPT Γ-point phonons, permittivity and Born charges with their ground state (8 atoms, 100 k-points, further k-points of its own for the field's response): 28 s on 16 vCPUs (Intel Xeon)."]}}